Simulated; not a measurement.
{"formula": "BaTi3(BO3)4", "space_group": "C2", "property": "electric field gradients and quadrupole couplings", "method": {"name": "r²SCAN+U (U = 1.4 eV on Ti)", "program": "dft", "known_error": "In our tests on 74 crystals, none a known magnet or with a U, 83 quadrupole couplings lay typically 10% from the measured ones, but small ones can be far off, and in four salts with nearly degenerate d orbitals Fe's Mössbauer splittings were mostly 1.6 to 3 times too large."}, "notes": ["The gradients are for atoms at rest. Vzz is the tensor's principal value of largest size. A coupling is the size of eQVzz/h, for the isotope's tabulated quadrupole moment Q (Stone, IAEA, INDC(NDS)-0833, 2021). A site's number counts its element's sites in the structure's order.", "The gradients are those of the magnetic state, whose order, uneven filling of the orbitals or slight distortion can give a site a gradient or an asymmetry that the structure's symmetry forbids. Where it makes a site's atoms differ, the largest is given. An NQR line leaves out the hyperfine field of that order, which would split it.", "The remaining notes are on the crystal's structure and ground state.", "r²SCAN+U can choose the wrong magnetic order, or give one to a crystal that really has none.", "A U can give moments to a compound with one d electron that really has none, as it does the metal SrVO₃, and VO₂, whose ions really pair.", "With a U, an order of the d orbitals can distort a crystal far more than it really does."], "caution": "Some of these results are doubtful; see the notes after them.", "structure": {"cell": {"a": 7.783, "b": 9.63, "c": 6.251, "beta": 112.01}, "sites": [["Ba", "2a", 0, 0, 0], ["Ti", "2a", 0, 0.4415, 0], ["Ti", "4c", 0.2253, 0.7708, 0.5589], ["B", "2b", 0, 0.0514, 0.5], ["B", "2b", 0, 0.4935, 0.5], ["B", "4c", 0.2194, 0.7168, 0.0628], ["O", "2b", 0, 0.6349, 0.5], ["O", "2b", 0, 0.9065, 0.5], ["O", "4c", 0.0603, 0.4209, 0.346], ["O", "4c", 0.104, 0.1196, 0.4014], ["O", "4c", 0.1806, 0.5758, 0.0287], ["O", "4c", 0.1835, 0.7886, 0.224], ["O", "4c", 0.1988, 0.2825, 0.0749]], "relaxed_in": "r²SCAN+U (U = 1.4 eV on Ti)", "starting_structure": "a calculated one from the Alexandria database"}, "values": {"sites": {"Ba": {"Vzz_1e21_V_per_m2": -7.84, "asymmetry": 0.9, "isotope": "137Ba", "quadrupole_coupling_size_MHz": 44.7, "highest_NQR_line_MHz": 25.2}, "Ti1": {"Vzz_1e21_V_per_m2": 2.61, "asymmetry": 0.35, "isotope": "49Ti", "quadrupole_coupling_size_MHz": 15.6, "highest_NQR_line_MHz": 3.3}, "Ti2": {"Vzz_1e21_V_per_m2": 6.27, "asymmetry": 0.38, "isotope": "49Ti", "quadrupole_coupling_size_MHz": 37.5, "highest_NQR_line_MHz": 7.91}, "B1": {"Vzz_1e21_V_per_m2": 2.65, "asymmetry": 0.14, "Vzz_axis": "at 88° to its shortest bond (to O)", "isotope": "11B", "quadrupole_coupling_size_MHz": 2.6, "highest_NQR_line_MHz": 1.3}, "B2": {"Vzz_1e21_V_per_m2": 2.78, "asymmetry": 0.15, "Vzz_axis": "at 90° to its shortest bond (to O)", "isotope": "11B", "quadrupole_coupling_size_MHz": 2.72, "highest_NQR_line_MHz": 1.37}, "B3": {"Vzz_1e21_V_per_m2": 2.61, "asymmetry": 0.3, "Vzz_axis": "at 89° to its shortest bond (to O)", "isotope": "11B", "quadrupole_coupling_size_MHz": 2.56, "highest_NQR_line_MHz": 1.3}, "O1": {"Vzz_1e21_V_per_m2": -8.41, "asymmetry": 0.55, "isotope": "17O", "quadrupole_coupling_size_MHz": 5.21, "highest_NQR_line_MHz": 1.48}, "O2": {"Vzz_1e21_V_per_m2": -5.6, "asymmetry": 0.98, "isotope": "17O", "quadrupole_coupling_size_MHz": 3.47, "highest_NQR_line_MHz": 0.92}, "O3": {"Vzz_1e21_V_per_m2": -6.78, "asymmetry": 0.95, "isotope": "17O", "quadrupole_coupling_size_MHz": 4.2, "highest_NQR_line_MHz": 1.12}, "O4": {"Vzz_1e21_V_per_m2": 6.05, "asymmetry": 0.98, "isotope": "17O", "quadrupole_coupling_size_MHz": 3.74, "highest_NQR_line_MHz": 0.993}, "O5": {"Vzz_1e21_V_per_m2": 6.36, "asymmetry": 0.67, "isotope": "17O", "quadrupole_coupling_size_MHz": 3.94, "highest_NQR_line_MHz": 1.1}, "O6": {"Vzz_1e21_V_per_m2": -7.04, "asymmetry": 0.69, "isotope": "17O", "quadrupole_coupling_size_MHz": 4.36, "highest_NQR_line_MHz": 1.21}, "O7": {"Vzz_1e21_V_per_m2": 5.79, "asymmetry": 0.83, "isotope": "17O", "quadrupole_coupling_size_MHz": 3.58, "highest_NQR_line_MHz": 0.974}}}, "ground_state": {"method": "r²SCAN+U", "program": "dft", "energy_above_hull_meV_per_atom": 38, "magnetic_order": "antiferromagnetic", "kind_of_order_is_decided_in_this_method": false}, "notes_on_the_results": {"notes": ["By Löwdin's projections, B1's p orbital along the axis of Vzz holds 0.53 electrons, and the two across it 0.64 each on average; B2's p orbital along the axis of Vzz holds 0.49 electrons, and the two across it 0.63 each on average; B3's p orbital along the axis of Vzz holds 0.52 electrons, and the two across it 0.64 each on average. These counts move charge from anions to cations, so they compare only between sites with like neighbours, and to about 0.03 electron. In our tests an imbalance of under 0.2 electron followed the gradient poorly.", "Where the asymmetry is near 1, Vzz's sign and axis say little.", "The remaining notes are on the crystal's structure and ground state.", "The crystal's relaxation began in space group R32 with 20 atoms in the primitive cell, and didn't keep that symmetry.", "Against the structure on which the magnetic orders were first compared, the lowest one's relaxation strains the crystal by up to 1.3% and shifts atoms by up to 0.09 Å.", "The electrons with a U may settle in several states, and this is the lowest that a search found in this cell."]}, "run_times": {"this_property": ["r²SCAN+U single point with electric field gradients (40 atoms, 256 k-points, spin-polarised): 4.8 min on 16 vCPUs (AMD EPYC).", "r²SCAN+U single point (40 atoms, 256 k-points, spin-polarised): 6.7 min on 16 vCPUs (AMD EPYC).", "Together these used 3.1 vCPU-hours."]}}